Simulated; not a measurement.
{"formula": "BaH2Br4", "space_group": "Fdd2", "property": "refractive index and optical absorption", "method": {"name": "r²SCAN+rVV10 by independent particles, moved to HSE06's gap, without excitons, local fields, phonons or spin–orbit coupling", "program": "dft", "known_error": "In our tests on 54 crystals with direct gaps over 1.2 eV, it missed the refractive index measured below the gap by 3% on average, while Abbe numbers were about a quarter too high, and absorption near the edge was often only half the measured."}, "notes": ["The onsets rest on HSE06's gap, which is too narrow in such halides, and leave out excitons, which lower a real edge and so take back part of that error. In our tests on five, that gap lay from 1.5 eV under the measured edge of absorption to 0.3 above it.", "The remaining notes are on the crystal's structure and ground state.", "The gap of a halide in r²SCAN+rVV10 is typically 25 to 35% too narrow, by our tests."], "caution": "Some of these results are doubtful; see the notes after them.", "structure": {"cell": {"a": 13.466, "b": 14.747, "c": 7.601}, "sites": [["Ba", "8a", 0, 0, 0], ["H", "16b", -0.0081, 0.2025, 0.3995], ["Br", "16b", 0.0938, 0.1968, -0.0769], ["Br", "16b", 0.0648, 0.1198, 0.3919]], "relaxed_in": "r²SCAN+rVV10", "starting_structure": "a calculated one from the Alexandria database"}, "values": {"refractive_index_at_long_wavelengths": 1.84, "electronic_permittivity": 3.37, "refractive_index_at_589_nm": 1.87, "refractive_index_at_589_nm_by_polarisation": {"along a": 1.88, "along b": 1.98, "along c": 1.75}, "birefringence_at_long_wavelengths": 0.218, "birefringence_at_589_nm": 0.238, "abbe_number": 32, "onset_of_direct_absorption_at_1_per_μm_eV": 5.68, "onset_above_band_gap_eV": 0.22, "onset_of_direct_absorption_at_10_per_μm_eV": 6.03, "direct_absorption_at_589_nm_per_μm": 0, "efficiency_of_an_ideal_solar_cell_0.5_μm_thick_by_direct_absorption_percent": 0.0}, "ground_state": {"method": "r²SCAN+rVV10", "program": "dft", "energy_above_hull_meV_per_atom": 58, "magnetic_order": "none"}, "notes_on_the_results": {"notes": ["Every transition is moved up by 0.79 eV, which makes the least direct gap 5.46 eV, as in HSE06. That is also its band gap.", "The transition across r²SCAN+rVV10's least direct gap, at Γ, is forbidden or nearly so: its Kane energy 2|p|²/m is under 0.01 eV. The first transition at that point whose mean Kane energy is 1 eV or more lies 0.18 eV higher.", "Some polarisation reaches 1 per μm at 5.65 eV, and at 5.73 eV all of them do, a spread of 0.08 eV. By axis, it is first reached at 5.65 eV along a, 5.73 eV along b and 5.68 eV along c.", "Up to 12 eV, the mean ε₂, smoothed by 0.1 eV, has peaks of 6.4 at 7.5 eV, 5.8 at 8.5 eV and 3.4 at 10.9 eV.", "Spin–orbit coupling, which is left out, narrows the band gap by 0.08 eV, and may move the onsets by as much.", "The remaining notes are on the crystal's structure and ground state.", "The crystal's relaxation moved far from the starting structure."]}, "run_times": {"this_property": ["HSE06 single point with band energies (14 atoms, 3×3×3 k-mesh, bands at 4 k-points): 12 s on 16 vCPUs (Intel Xeon).", "r²SCAN+rVV10 single point with independent-particle optics (14 atoms, 45 k-points, 118 bands, k·p interpolation between the k-points): 79 s on 4 vCPUs (Intel Xeon).", "r²SCAN+rVV10 single point with independent-particle optics (14 atoms, 45 k-points, 1 k-point for the optics, 48 empty bands): 52 s on 4 vCPUs (Intel Xeon).", "Together these used 12 vCPU-minutes."]}}